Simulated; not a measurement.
{"property": "core-level binding energies and their shifts (XPS)", "surface": "amorphous HfO₂ with 6.7 OH per nm²", "species": "What this step leaves on the surface.", "step": "First ligand exchange, on amorphous HfO₂ with 6.7 OH per nm²: ZnEt₂ binds at O–H and loses Et as C₂H₆", "equation": "O–H* + ZnEt₂ → O–ZnEt* + C₂H₆", "notation": "A star marks what is bound to the surface. Et is ethyl.", "molecules": ["ZnEt₂, diethylzinc (DEZ)", "C₂H₆, ethane"], "structure_from": "r²SCAN+rVV10 in our DFT code relaxed it, after a search with a learned potential. In that functional the step's energy is -2.03 eV, where a negative one is downhill. That doesn't show that the step occurs, and the product may have lower forms.", "series": ["Core levels after a step on several surfaces: ZnEt₂ binds at X–H and loses Et as C₂H₆, changing the surface"], "slab": "The slab was cut from a glass that the learned potential PET-MAD-S 1.6 quenched from the melt, and that r²SCAN+rVV10 relaxed to zero stress. Its lower part is held, and carries three split water molecules. That potential placed the water, and annealed the slab, and r²SCAN+rVV10 then chose among several forms. Here its cell has 63 O, 28 Hf, 18 H, Zn and 2 C in all, on 1.19 nm², which makes 0.84 of the added species per nm². This is one patch of 1.2 nm² of one glass, whose sites differ from each other and from other patches'.", "definition": "A binding energy is the energy that takes one electron out of that atom's core shell, with the other electrons relaxed and the nuclei held, as in the main line of an X-ray photoelectron spectrum (XPS). It counts from the clean face's vacuum level, with the substrate's own lines held where they are on the clean face, as spectra are aligned in practice. A measured spectrum counts from the sample's Fermi level, and so lies several eV lower, so it's the distances between the lines here, the substrate's included, that compare with one. A shift is this line less the other, so that a positive one is a higher binding energy. Its initial-state part is the change in the depth of the shell's Kohn–Sham level without a hole, and its final-state part is the rest, which is negative where the hole is better screened. Satellites, multiplets and vibrations are left out.", "method": "Plane-wave PAW DFT in VASP 6.6.1, in r²SCAN, HSE06 and PBEsol, all on that one structure, with a cutoff of 450 eV, real-space projectors, Gaussian smearing of 0.05 eV, the Γ point, and the Coulomb kernel cut off across the vacuum. The PAW files are O, Hf_sv_GW, H, Zn and C. Each energy is the difference of two self-consistent total energies, with and without the hole (ΔSCF). The hole is spherical and has no spin, and the rest of the core is frozen. The runs have no spin. The electron leaves the slab. Our own classical correction turns the thin slab, with a hole in every cell, into a thick solid with one hole. It treats the hole as a charge in a layered dielectric (after Komsa and Pasquarello, Phys. Rev. Lett. 110, 095505, 2013), whose permittivity is the slab's own answer to a field in r²SCAN. With a hole the bands' fillings are held, with few or no empty bands, so VASP's warnings of too few bands and of their order are expected. The energy is minimised until a step gains under 3 meV, or for at most 16 steps (twice, if those still gain over 30), in PBEsol from the ground state's orbitals, and then in each other functional from the last one's. That aims at the state which grows out of the ground state, though where the hole pulls an empty level down, electrons can drift into it. Charges are Bader's, from critic2, and count the hole's own. They're only a rough guide to a shift, since a hole makes its atom's basin swell, and the border between two atoms of one element moves easily. So a species' gain of Bader electrons overstates what the hole draws from the slab, most of all where its atom is bonded to the surface. A bond here is a distance within about 0.4 Å of the sum of two covalent radii.", "scale": "The calculation gives only differences, so each functional is made to match one measured line of each element, which no shift depends on: Zn 2p3/2 at 1021.8 eV from the Fermi level in zinc (as given by the X-Ray Data Booklet), with HSE06 made to match r²SCAN on ZnMe2 gas instead; C 1s at 290.84 eV in CH4 gas (as given by Wang and Chong, 2025); O 1s at 539.9 eV in H2O gas (as given by Ozaki et al., 2016); Hf 4f7/2 at 14.2 eV from the Fermi level in hafnium (as given by the X-Ray Data Booklet), with HSE06 made to match r²SCAN on HfCl4 gas instead. ", "known_errors": "Our lab check was on OH, water and small molecules on oxides, half of them on TiO₂. r²SCAN missed 14 measured shifts between two lines of one element in one sample by 0.30 eV on average, or 11% of their mean size (HSE06 by 0.31 eV and PBEsol by 0.29 eV), and by 1.1 at most, and had the right sign in 14 of the 14 of 0.2 eV or more. It missed 4 distances between lines of unlike elements by 0.34 eV on average, or 0.16% (HSE06 by 0.26 eV and PBEsol by 0.53 eV), and by 0.5 at most. That met our own marks. It had no case like this one, with such a species on this sort of substrate, so these values' errors may be larger. The scale of Zn and Hf is set in a metallic crystal, and carries over to other materials less well. On such scales r²SCAN's binding energies of gases were off from measurements by -0.1 to +0.1 eV for Sn, -1.2 to -0.3 eV for Ti, -1.1 to -0.3 eV for Cr, +0.3 to +0.4 eV for Fe and +0.2 to +0.9 eV for Co (at most 0.3%), and no other element was tested. A distance between such a line and another element's has that error too, and shifts between like compounds should be surer. On the molecules by which we chose the PAW files, r²SCAN's shifts differed on average from those of all-electron PySCF, whose whole core relaxes, by 0.14 eV for Zn (6%; 3 molecules; 0.29 eV in the final-state part alone), 0.05 eV for C (1%; 10 molecules; 0.03 eV in the final-state part alone), 0.03 eV for O (2%; 8 molecules; 0.05 eV in the final-state part alone) and 0.04 eV for Hf (2%; 3 molecules; 0.25 eV in the final-state part alone). In tests on a few insulators and semiconductors, a line moved by 0.03 eV on average and 0.16 at most with the holes twice as far apart, at the same coverage (21 holes, in PBEsol); by 0.03 eV on average and 0.10 at most with a thicker slab (9 holes, in PBEsol); by 0.01 eV on average and 0.08 at most with a finer k-mesh (15 holes, in PBEsol); by 0.03 eV on average and 0.13 at most with a cutoff of 600 eV and exact projectors (9 holes, in r²SCAN). Between our thin slabs of one compound, the distance of the substrate's own lines from each other varies by up to about 0.4 eV (0.7 in SrTiO₃). No shift of a surface species from a free molecule was checked against measurements, and such a one also has the error of the face's vacuum level. The lines are for this coverage, and include the field of the species in the other cells. In three PBEsol tests outside metals, a quarter of the coverage moved a line by 0.14 to 0.37 eV, or 14 to 27% of the species' change to the vacuum level. A line also depends on its structure: bonds 0.02 Å shorter moved one molecule's Hf 4f by 0.22 eV.", "substrate": {"about": "Its own lines are of a hole on one atom near the clean slab's middle, which is only 6 Å under its outermost atoms, moved by their initial-state shifts to the mean of that element's atoms there.", "binding_energy_eV": {"Hf 4f7/2": {"r²SCAN": 20.53, "HSE06": 20.5, "PBEsol": 20.19}, "O 1s": {"r²SCAN": 534.35, "HSE06": 534.35, "PBEsol": 534.51}}, "standard_deviation_of_those_atoms'_levels_in_r²SCAN_eV": {"Hf": 0.2, "O": 0.3}, "electronic_permittivity_in_the_slab's_middle_in_r²SCAN": 4.3, "change_of_the_vacuum_level_from_the_clean_face's_in_r²SCAN_eV": 0.14}, "lines": [{"line": "Zn 2p3/2", "atom": "Zn1", "which_is": "Zn in C2H5Zn, bonded to C, and to 2 O of the surface", "atoms_like_it_with_itself": 1, "bond_lengths_ang": {"C": [1.94], "surface O": [1.95, 2.0]}, "height_over_the_clean_face's_outermost_heavy_atom_ang": -0.3, "binding_energy_eV": {"r²SCAN": 1026.46, "HSE06": 1026.54, "PBEsol": 1026.35}, "shifts": [{"from": "free ZnEt2's Zn bonded to 2 C", "eV": {"r²SCAN": -1.95, "HSE06": -1.87, "PBEsol": -2.01}, "initial-state_part_in_r²SCAN_eV": -1.09, "final-state_part_in_r²SCAN_eV": -0.86}], "in_r²SCAN": {"bader_charge_without_and_with_the_hole_e": [1.02, 1.6], "species'_gain_of_bader_electrons_with_the_hole": 0.24, "correction_for_the_hole's_images_already_included_eV": 2.76}}, {"line": "C 1s", "atom": "C2", "which_is": "C in C2H5Zn, bonded to 2 H, C and Zn", "atoms_like_it_with_itself": 1, "bond_lengths_ang": {"H": [1.09, 1.1], "C": [1.53], "Zn": [1.94]}, "height_over_the_clean_face's_outermost_heavy_atom_ang": 0.0, "binding_energy_eV": {"r²SCAN": 288.36, "HSE06": 288.37, "PBEsol": 288.45}, "shifts": [{"from": "free ZnEt2's C bonded to 2 H, C and Zn", "eV": {"r²SCAN": -1.09, "HSE06": -1.09, "PBEsol": -1.16}, "initial-state_part_in_r²SCAN_eV": -0.05, "final-state_part_in_r²SCAN_eV": -1.04}], "in_r²SCAN": {"bader_charge_without_and_with_the_hole_e": [-0.3, -1.15], "species'_gain_of_bader_electrons_with_the_hole": 0.18, "correction_for_the_hole's_images_already_included_eV": 2.86}}, {"line": "C 1s", "atom": "C3", "which_is": "C in C2H5Zn, bonded to 3 H and C", "atoms_like_it_with_itself": 1, "bond_lengths_ang": {"H": [1.09, 1.1, 1.1], "C": [1.53]}, "height_over_the_clean_face's_outermost_heavy_atom_ang": -0.8, "binding_energy_eV": {"r²SCAN": 289.05, "HSE06": 289.07, "PBEsol": 288.99}, "shifts": [{"from": "free ZnEt2's C bonded to 3 H and C", "eV": {"r²SCAN": -1.32, "HSE06": -1.3, "PBEsol": -1.42}, "initial-state_part_in_r²SCAN_eV": -0.05, "final-state_part_in_r²SCAN_eV": -1.27}], "in_r²SCAN": {"bader_charge_without_and_with_the_hole_e": [-0.01, -1.11], "species'_gain_of_bader_electrons_with_the_hole": 0.12, "correction_for_the_hole's_images_already_included_eV": 2.73}}, {"line": "O 1s", "atom": "O4", "which_is": "surface O bonded to H and Hf, and to Zn of the species", "atoms_like_it_with_itself": 1, "bond_lengths_ang": {"H": [0.98], "Hf": [2.1], "species Zn": [2.0]}, "hydrogen_bonds": ["donated to O, 1.86 Å from the H"], "height_over_the_clean_face's_outermost_heavy_atom_ang": -0.1, "binding_energy_eV": {"r²SCAN": 535.7, "HSE06": 535.7, "PBEsol": 535.73}, "shifts": [{"from": "the substrate's own line", "eV": {"r²SCAN": 1.35, "HSE06": 1.35, "PBEsol": 1.22}, "initial-state_part_in_r²SCAN_eV": 0.36, "final-state_part_in_r²SCAN_eV": 0.99}], "in_r²SCAN": {"bader_charge_without_and_with_the_hole_e": [-1.31, -0.84], "correction_for_the_hole's_images_already_included_eV": 2.75}}, {"line": "O 1s", "atom": "O5", "which_is": "surface O bonded to 2 Hf, and to Zn of the species", "atoms_like_it_with_itself": 1, "bond_lengths_ang": {"Hf": [2.02, 2.1], "species Zn": [1.95]}, "height_over_the_clean_face's_outermost_heavy_atom_ang": -1.0, "binding_energy_eV": {"r²SCAN": 534.55, "HSE06": 534.54, "PBEsol": 534.67}, "shifts": [{"from": "the substrate's own line", "eV": {"r²SCAN": 0.2, "HSE06": 0.2, "PBEsol": 0.16}, "initial-state_part_in_r²SCAN_eV": -0.01, "final-state_part_in_r²SCAN_eV": 0.21}], "in_r²SCAN": {"bader_charge_without_and_with_the_hole_e": [-1.3, -0.78], "correction_for_the_hole's_images_already_included_eV": 2.62}}], "agreement_of_the_functionals": {"shifts_whose_sign_they_agree_on": 5, "shifts_whose_sign_they_disagree_on": 0, "their_mean_span": "0.10 eV, or 8% of the shifts' mean size"}, "clean_face's_top_atoms'_binding_energies_in_r²SCAN_eV": ["O bonded to H and 2 Hf, 2.6 Å deep: 535.39", "O bonded to H and 2 Hf, 1.3 Å deep: 536.52", "O bonded to H and Hf, 1.5 Å deep: 535.20", "O bonded to 3 Hf, 3.4 Å deep: 534.43", "O bonded to 4 Hf, 3.5 Å deep: 533.94", "O bonded to 4 Hf, 3.2 Å deep: 534.44"], "structure": {"about": "In Å, with z along the outward normal. The atoms with lines are numbered, and the rest of the species and the slab's nearest atoms follow.", "cell_ang": [[11.045, 0.0, 0.0], [-0.301, 10.819, 0.0], [0.0, 0.0, 24.0]], "atoms": ["Zn1 0.00 0.00 0.00", "C2 1.90 -0.25 0.26", "C3 2.51 -1.39 -0.57", "O4 -1.33 1.49 0.16", "O5 -1.52 -0.95 -0.76", "H 2.07 -2.36 -0.31", "H 2.36 -1.23 -1.64", "H 3.59 -1.49 -0.41", "H 2.39 0.70 0.00", "H 2.10 -0.41 1.32", "H -0.84 2.33 -0.03", "Hf -1.72 -2.43 -2.13", "Hf -2.44 0.80 -1.47", "O 2.22 -2.16 -3.99", "O -0.79 1.53 -2.46", "O -2.75 -1.00 -3.14", "H -3.55 3.06 -0.19", "O 0.29 3.44 -0.99", "O 1.66 0.83 -3.39", "O -4.23 -0.34 -1.02", "O -3.65 2.56 -1.00", "O -0.06 -1.98 -3.14", "O -0.13 -3.92 -1.50", "H -4.93 0.20 -0.62", "Hf 1.26 -3.72 -3.07", "O 4.33 -0.73 -4.00", "O 3.28 -4.18 -2.83", "Hf 0.85 -0.75 -4.63", "H -0.88 1.10 -3.39", "H 0.92 3.97 -0.50", "Hf 3.62 1.27 -3.63", "O 2.87 2.96 -2.58", "O -3.21 -3.93 -1.50", "Hf 4.15 -2.82 -4.23"]}, "run_times": ["the ground state of a slab in VASP, in PBEsol and then r²SCAN and then HSE06, with its answer to a field (112 atoms): 1,867 s on 16 vCPUs (Intel Xeon).", "a core hole of a slab in VASP, in PBEsol and then r²SCAN and then HSE06, 5 runs (112 atoms): 1,090 to 1,890 s each on 16 vCPUs (AMD EPYC, Intel Xeon)."]}